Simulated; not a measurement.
{"material": "amorphous Si₆₄Al₃₆ oxide", "family": "silicate glasses and oxynitrides", "design": {"base": "Si", "second": "Al", "second_percent": 36, "third": null, "third_percent": 0, "fourth": null, "fourth_percent": 0, "nitrogen": 0}, "nominal_atomic_percent": {"Al": 12.77, "O": 64.54, "Si": 22.7}, "method": "The learned potential PET-MAD-S 1.6 cooled 6 melts of about 100 atoms (starting temperature 4000 to 4400 K) at 88 to 96 K/ps, with its pressure corrected to DFT's, to 45% of their starting temperature, and then to 300 K in a few ps. r²SCAN+rVV10 then relaxed each glass's atoms and volume at 0 K. Springs kept the hot anions from pairing. So fast a quench leaves more disorder than a real glass has, and the composition may really crystallise or unmix. VASP then calculated the cells in r²SCAN+rVV10 at one k-point, without spin. A learned potential proposes how the ions follow a strain or a field, and directions in which it slides are pinned. That can leave one cell's modulus a fifth too high. The moduli are Voigt's averages, an upper bound. Neighbours are counted within 1.32 times the cation's usual distance to its three nearest anions, and their means are over the cations. The mean bond length averages each kind of bond's median. The formation energy is from the elements' crystals and molecules, with no correction. The electrons' responses are plain r²SCAN's. The spectrum is of independent electrons on a finer mesh, with the empty bands raised by HSE06's shift. Tauc's line is fitted where α is 30,000 to 200,000 per cm, and no gap is given where it ends well below the cells' lowest transitions. The index is at 633 nm, from ε∞ in a finite field, with that spectrum's dispersion.", "check_against_measurements": {"summary": "Against measurements on dense films and bulk glasses of oxides and oxynitrides, this method's mean error, and its root-mean-square error in a change, were: density 1% low and 5% (45 cases); Young's modulus 18% low and 21% (29 cases); index 1% high and 3% (34 cases); dielectric constant κ 3% low and 37% (76 cases); Tauc gap 13% low and 23% (31 cases, and 1 with no value). Over amorphous materials of all sorts, they were 1% high and 2% for 50 bond lengths, and 1% high and 13% for 53 coordination numbers. No formation energy or thermal conductivity was compared.", "properties": {"density": {"bar": "met", "least_change_taken_as_resolved": "12%"}, "Young's modulus": {"bar": "missed, with an error in a change of 21% (23% among films), against a bar of 11% and 64% for predicting no change", "least_change_taken_as_resolved": "26%"}, "refractive index": {"bar": "missed, with an error in a change of 4.1% among films, against a bar of 3.5% and 19% for predicting no change", "least_change_taken_as_resolved": "7%"}, "dielectric constant κ": {"bar": "missed, with an error in a change of 37% (45% among films), against a bar of 15% and 90% for predicting no change", "least_change_taken_as_resolved": "45%"}, "Tauc gap": {"bar": "missed, with an error in a change of 23%, against a bar of 9% and 39% for predicting no change", "least_change_taken_as_resolved": "26%"}, "mean bond length": {"bar": "missed, with an error in a change of 2.7% among films, against a bar of 2% and 22% for predicting no change", "least_change_taken_as_resolved": "4%"}, "mean coordination number": {"bar": "missed, with an error in a change of 13% (15% among films), against a bar of 10% and 69% for predicting no change", "least_change_taken_as_resolved": "17%"}}}, "density_g_per_cm3": {"mean": 2.393, "standard_error": 0.029, "cells": 6}, "youngs_modulus_gpa": {"mean": 79.602, "standard_error": 2.947, "cells": 6}, "refractive_index": {"mean": 1.515, "standard_error": 0.006, "cells": 4}, "static_dielectric_constant": {"mean": 4.95, "standard_error": 0.076, "cells": 4}, "tauc_gap_ev": {"mean": 6.504, "standard_error": 0.085, "cells": 4}, "mean_coordination": {"mean": 4.047, "standard_error": 0.027, "cells": 6}, "mean_bond_length_angstrom": {"mean": 1.673, "standard_error": 0.004, "cells": 6}, "formation_energy_ev_per_atom": {"mean": -3.0, "standard_error": 0.009, "cells": 6}, "neighbours": {"Al": {"O": {"number": 4.105, "median_distance_angstrom": 1.769}}, "O": {"Al": {"number": 0.808, "median_distance_angstrom": 1.769}, "Si": {"number": 1.415, "median_distance_angstrom": 1.619}}, "Si": {"O": {"number": 4.015, "median_distance_angstrom": 1.619}}}, "spectrum": {"note": "Near and below the gap it includes the defect states that so fast a quench leaves.", "photon_energy_ev": [5.5, 6.0, 6.5, 7.0, 7.5, 8.0, 8.5, 9.0, 9.5], "epsilon_2": [0.001, 0.005, 0.023, 0.059, 0.131, 0.28, 0.421, 0.606, 0.812]}, "notes_on_the_results": {"remarks": ["HSE06's highest filled and lowest empty levels at Γ, which may be a defect's, lie 5.89, 6.00, 6.12, 5.26 eV apart in the cells. It puts the six levels on each side of the gap 1.14 eV further apart, on average, than r²SCAN does.", "Tauc's line is fitted to the cells' mean r²SCAN spectrum of independent electrons, raised by that much, where α is 30,000 to 200,000 cm⁻¹. α first reaches 10,000 cm⁻¹ at 6.90 eV and 100,000 cm⁻¹ at 8.45 eV.", "The cells' own indices are 1.516, 1.507, 1.506, 1.530, and those cells' mean density is 2.411 g/cm³."]}, "run_times": ["melt and quench on the learned potential PET-MAD-S 1.6 (with VASP's single points, to correct its pressure), 4 runs (96 to 104 atoms): 6,552 to 7,646 s each on 4 vCPUs (AMD EPYC).", "r²SCAN+rVV10 relaxation in VASP, 6 runs (96 to 104 atoms): 175 to 389 s each on 16 vCPUs (AMD EPYC, Intel Xeon).", "r²SCAN response to a field in VASP, 4 runs (96 to 104 atoms): 804 to 1,397 s each on 16 vCPUs (AMD EPYC, Intel Xeon).", "r²SCAN response to a field in VASP (again, by damped steps, as the Born charges had missed their sum rule), 3 runs (96 to 104 atoms): 1,145 to 2,626 s each on 16 vCPUs (AMD EPYC).", "r²SCAN+rVV10 force constants in VASP, 4 runs (96 to 104 atoms): 423 to 732 s each on 16 vCPUs (AMD EPYC, Intel Xeon).", "r²SCAN+rVV10 elastic constants in VASP, 6 runs (96 to 104 atoms): 600 to 1,135 s each on 16 vCPUs (AMD EPYC, Intel Xeon).", "HSE06 levels in VASP, 4 runs (96 to 104 atoms): 95 to 136 s each on 16 vCPUs (AMD EPYC).", "r²SCAN optical spectrum in VASP, 4 runs (96 to 104 atoms): 308 to 836 s each on 16 vCPUs (AMD EPYC).", "melt and quench on the learned potential PET-MAD-S 1.6, 2 runs (99 atoms): 3,842 to 4,016 s each on 4 vCPUs (AMD EPYC, Intel Xeon)."]}